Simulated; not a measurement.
{"formula": "La5Ni2Bi", "space_group": "I4/mcm", "property": "a calculation that gave no result", "of": {"calculation": "magnetocrystalline anisotropy", "settings": {"functional": "r2SCAN", "self-consistent": false}}, "method": {"name": "magnetocrystalline anisotropy, for the crystal as relaxed in r²SCAN", "program": "dft"}, "caution": "The crystal's structure or ground state is in some doubt; see the notes after the results.", "structure": {"cell": {"a": 8.149, "c": 13.975}, "sites": [["La", "4c", 0, 0, 0], ["La", "16l", 0.1527, 0.6527, 0.1337], ["Ni", "8h", 0.3599, 0.8599, 0], ["Bi", "4a", 0, 0, 0.25]], "relaxed_in": "r²SCAN", "starting_structure": "a calculated one from the Alexandria database"}, "ground_state": {"method": "r²SCAN", "program": "dft", "energy_above_hull_meV_per_atom": 57, "magnetic_order": "ferromagnetic"}, "notes_on_the_results": {"notes": ["The anisotropy is not settled, since the spins' response to spin–orbit coupling could not be solved.", "The remaining notes are on the crystal's structure and ground state.", "DFT often gives a metal weak moments that the real one lacks, so this one's may not be real."]}, "run_times": {"this_calculation": ["r²SCAN single point with force-theorem magnetic anisotropy, stopped by an error, 2 runs (16 atoms, 5×5×5 k-mesh, spin-polarised): 2.9 to 5.8 min each on 16 vCPUs (Intel Xeon)."]}}